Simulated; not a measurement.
{"formula": "InIrO4", "space_group": "P2_1/c", "property": "altermagnetism and spin splitting", "method": {"name": "r²SCAN", "program": "dft", "known_error": "Its classing of a given order agreed with a second analysis for all 137 antiferromagnets in our tests, so it is as sure as the calculated order and structure."}, "notes": ["These values belong to the calculated collinear order, which may well not be the real one, and another order would have others.", "In the calculated order, spins are opposed in all of the Ir–Ir pairs at 3.63 Å and in none at 4.68 Å. The real crystal's pattern can be another.", "The values leave out spin–orbit coupling.", "The remaining notes are on the crystal's structure and ground state.", "Without a U, r²SCAN can turn an insulating oxide or halide with moments into a metal.", "The magnetic orders were compared without spin–orbit coupling, which is strong on Ir, and can change which is lowest.", "r²SCAN can give a metal moments that are too large, or that the real one lacks, and can choose the wrong order."], "caution": "The crystal's structure or ground state is in some doubt; see the notes after the results.", "structure": {"cell": {"a": 5.742, "b": 4.682, "c": 5.547, "beta": 108.93}, "sites": [["In", "2a", 0, 0, 0], ["Ir", "2d", 0.5, 0, 0.5], ["O", "4e", 0.1693, 0.1601, 0.3713], ["O", "4e", 0.3708, 0.7105, 0.674]], "relaxed_in": "r²SCAN", "starting_structure": "a calculated one from the Open Quantum Materials Database"}, "values": {"is_altermagnet": false, "largest_spin_moment_within_a_sphere_μB": 0.58, "best_other_order_less_best_altermagnet_meV_per_magnetic_atom": -8.6}, "ground_state": {"method": "r²SCAN", "program": "dft", "energy_above_hull_meV_per_atom": 24, "magnetic_order": "antiferromagnetic"}, "notes_on_the_results": {"notes": ["It isn't an altermagnet, since a translation takes one spin's atoms to the other's, which makes the two spins' bands the same at every k-point. Of the orders that were searched, the best altermagnet lies 8.6 meV per Ir higher. That compares the best order of each sort on the structure and k-points of the search's rougher runs, and so leaves out what each gains by relaxing.", "The remaining notes are on the crystal's structure and ground state.", "By the formula's charges, its Ir has four 5d electrons, and in an octahedron spin–orbit coupling usually leaves such an ion with no moment (J = 0). So the real crystal may well have no moments on Ir, and no order of them. In our tests K₂OsBr₆ and Ba₂YIrO₆ kept their moments even with the coupling, though both are really non-magnetic (Warzanowski et al., doi:10.1103/PhysRevB.108.125120, 2023; and Hammerath et al., arXiv:1707.06027, 2017)."]}}